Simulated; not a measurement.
{"series": "Ti–F pairs in conductors", "what_changes": "the host", "about": "These values are gathered from the members' own records, and the series may have further members that aren't given here. A pair of members is compared in the methods that have both. The methods disagree on it if two put it in opposite orders, each by more than any stated margin, and it's otherwise too close to tell if one is within that margin. Signs are counted likewise. A percentage is null where the mean size is within the margin. Agreement between methods doesn't show that they're right.", "quantities": [{"quantity": "the greatest binding energy among the forms calculated, positive where the two attract, in eV", "methods_and_checks": [{"for": ["Al, with Ti (in place of Al) and F (off-centre in a vacancy of Al)"], "about": "Plane-wave PAW DFT in VASP 6.6.1, at 0 K and with no zero-point energy, in one periodic supercell of the ideal crystal. The learned potential PET-MAD proposed starts, and r²SCAN relaxed them. PBEsol and RPBE are single points on those structures, scaled to each one's own volume, and might themselves prefer others. r²SCAN is corrected to a denser k-mesh, on which the other two ran self-consistently. All three share r²SCAN's correction for elastic images. Against five measured pairs of substitutional metals in Cu and Ag, r²SCAN's mean error is 0.03 eV (29%), and it missed our mark on their differences, so close members may be out of order. It binds six measured pairs with interstitial guests in Nb and Ta 8 to 80% too weakly, which met our mark for two interstitials, and missed it for an interstitial with a substitutional guest. Compounds haven't been checked. In three tests in Al and Cu, a larger cell moved r²SCAN's values by 0.001 to 0.08 eV (2 to 60%)."}, {"for": ["Cu, with Ti (in place of Cu) and F (in place of Cu)", "CuAl₂, with Ti (in place of Al) and F (between the sites)", "Mo, with Ti (in place of Mo) and F (off-centre in a vacancy of Mo)", "Ru, with Ti (in place of Ru) and F (off-centre in a vacancy of Ru)"], "about": "Plane-wave PAW DFT in VASP 6.6.1, at 0 K and with no zero-point energy, in one periodic supercell of the ideal crystal. The learned potential PET-MAD proposed starts, and r²SCAN relaxed them. PBEsol and RPBE are single points on those structures, scaled to each one's own volume, and might themselves prefer others. All three share r²SCAN's corrections for a denser k-mesh and for elastic images. Against five measured pairs of substitutional metals in Cu and Ag, r²SCAN's mean error is 0.03 eV (29%), and it missed our mark on their differences, so close members may be out of order. It binds six measured pairs with interstitial guests in Nb and Ta 8 to 80% too weakly, which met our mark for two interstitials, and missed it for an interstitial with a substitutional guest. Compounds haven't been checked. In three tests in Al and Cu, a larger cell moved r²SCAN's values by 0.001 to 0.08 eV (2 to 60%)."}], "members": [{"member": "Al, with Ti (in place of Al) and F (off-centre in a vacancy of Al)", "note": "r²SCAN's are 3.52 Å apart. Its own record lists doubts.", "r²SCAN": 0.1, "PBEsol": 0.101, "RPBE": 0.087}, {"member": "Cu, with Ti (in place of Cu) and F (in place of Cu)", "note": "r²SCAN's are 1.90 Å apart.", "r²SCAN": 0.798, "PBEsol": 0.767, "RPBE": 0.793}, {"member": "CuAl₂, with Ti (in place of Al) and F (between the sites)", "note": "r²SCAN's are 3.93 Å apart. Its own record lists doubts.", "r²SCAN": 0.184, "PBEsol": 0.166, "RPBE": 0.155}, {"member": "Mo, with Ti (in place of Mo) and F (off-centre in a vacancy of Mo)", "note": "r²SCAN's are 2.07 Å apart. Its own record lists doubts.", "r²SCAN": 0.395, "PBEsol": 0.374, "RPBE": 0.369}, {"member": "Ru, with Ti (in place of Ru) and F (off-centre in a vacancy of Ru)", "note": "r²SCAN's are 1.98 Å apart. Its own record lists doubts.", "r²SCAN": 0.975, "PBEsol": 0.963, "RPBE": 0.907}], "agreement": {"margin": 0.02, "all methods": {"on_each_member's_sign": {"agree": 5, "disagree": 0}, "on_each_pair's_order": {"agree": 10, "disagree": 0}}, "PBEsol against r²SCAN": {"on_each_member's_sign": {"agree": 5, "disagree": 0}, "on_each_pair's_order": {"agree": 10, "disagree": 0}, "mean_difference": -0.0162, "mean_absolute_difference_as_percent_of_the_mean_size": 3.4, "mean_absolute_difference_in_changes_between_members_as_percent_of_their_mean_size": 3.1}, "RPBE against r²SCAN": {"on_each_member's_sign": {"agree": 5, "disagree": 0}, "on_each_pair's_order": {"agree": 10, "disagree": 0}, "mean_difference": -0.0282, "mean_absolute_difference_as_percent_of_the_mean_size": 5.8, "mean_absolute_difference_in_changes_between_members_as_percent_of_their_mean_size": 6.0}}}, {"quantity": "the binding energy of the closest form calculated (r²SCAN's lowest of any within 0.15 Å of the least distance), positive where the two attract, in eV", "methods_and_checks": [{"for": ["Al, with Ti (in place of Al) and F (off-centre in a vacancy of Al)"], "about": "Plane-wave PAW DFT in VASP 6.6.1, at 0 K and with no zero-point energy, in one periodic supercell of the ideal crystal. The learned potential PET-MAD proposed starts, and r²SCAN relaxed them. PBEsol and RPBE are single points on those structures, scaled to each one's own volume, and might themselves prefer others. r²SCAN is corrected to a denser k-mesh, on which the other two ran self-consistently. All three share r²SCAN's correction for elastic images. Against five measured pairs of substitutional metals in Cu and Ag, r²SCAN's mean error is 0.03 eV (29%), and it missed our mark on their differences, so close members may be out of order. It binds six measured pairs with interstitial guests in Nb and Ta 8 to 80% too weakly, which met our mark for two interstitials, and missed it for an interstitial with a substitutional guest. Compounds haven't been checked. In three tests in Al and Cu, a larger cell moved r²SCAN's values by 0.001 to 0.08 eV (2 to 60%)."}, {"for": ["Cu, with Ti (in place of Cu) and F (in place of Cu)", "CuAl₂, with Ti (in place of Al) and F (between the sites)", "Mo, with Ti (in place of Mo) and F (off-centre in a vacancy of Mo)", "Ru, with Ti (in place of Ru) and F (off-centre in a vacancy of Ru)"], "about": "Plane-wave PAW DFT in VASP 6.6.1, at 0 K and with no zero-point energy, in one periodic supercell of the ideal crystal. The learned potential PET-MAD proposed starts, and r²SCAN relaxed them. PBEsol and RPBE are single points on those structures, scaled to each one's own volume, and might themselves prefer others. All three share r²SCAN's corrections for a denser k-mesh and for elastic images. Against five measured pairs of substitutional metals in Cu and Ag, r²SCAN's mean error is 0.03 eV (29%), and it missed our mark on their differences, so close members may be out of order. It binds six measured pairs with interstitial guests in Nb and Ta 8 to 80% too weakly, which met our mark for two interstitials, and missed it for an interstitial with a substitutional guest. Compounds haven't been checked. In three tests in Al and Cu, a larger cell moved r²SCAN's values by 0.001 to 0.08 eV (2 to 60%)."}], "members": [{"member": "Al, with Ti (in place of Al) and F (off-centre in a vacancy of Al)", "note": "r²SCAN's are 2.12 Å apart. Its own record lists doubts.", "r²SCAN": -0.132, "PBEsol": -0.146, "RPBE": -0.154}, {"member": "Cu, with Ti (in place of Cu) and F (in place of Cu)", "note": "r²SCAN's are 1.90 Å apart.", "r²SCAN": 0.798, "PBEsol": 0.767, "RPBE": 0.793}, {"member": "CuAl₂, with Ti (in place of Al) and F (between the sites)", "note": "r²SCAN's are 1.90 Å apart. Its own record lists doubts.", "r²SCAN": -0.485, "PBEsol": -0.33, "RPBE": -0.296}, {"member": "Mo, with Ti (in place of Mo) and F (off-centre in a vacancy of Mo)", "note": "r²SCAN's are 2.07 Å apart. Its own record lists doubts.", "r²SCAN": 0.395, "PBEsol": 0.374, "RPBE": 0.369}, {"member": "Ru, with Ti (in place of Ru) and F (off-centre in a vacancy of Ru)", "note": "r²SCAN's are 1.98 Å apart. Its own record lists doubts.", "r²SCAN": 0.975, "PBEsol": 0.963, "RPBE": 0.907}], "agreement": {"margin": 0.02, "all methods": {"on_each_member's_sign": {"agree": 5, "disagree": 0}, "on_each_pair's_order": {"agree": 10, "disagree": 0}}, "PBEsol against r²SCAN": {"on_each_member's_sign": {"agree": 5, "disagree": 0}, "on_each_pair's_order": {"agree": 10, "disagree": 0}, "mean_difference": 0.0154, "mean_absolute_difference_as_percent_of_the_mean_size": 8.4, "mean_absolute_difference_in_changes_between_members_as_percent_of_their_mean_size": 9.9}, "RPBE against r²SCAN": {"on_each_member's_sign": {"agree": 5, "disagree": 0}, "on_each_pair's_order": {"agree": 10, "disagree": 0}, "mean_difference": 0.0136, "mean_absolute_difference_as_percent_of_the_mean_size": 11.1, "mean_absolute_difference_in_changes_between_members_as_percent_of_their_mean_size": 13.9}}}]}